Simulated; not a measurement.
{"formula": "BiIn3Te6", "space_group": "P2_1/m", "property": "point defect", "of": {"defect": "Te vacancy", "site": ["Te", "2e", 0.2067, 0.25, 0.5665]}, "method": {"name": "r²SCAN+rVV10 supercell at one k-point, searched from several starting structures in PBEsol, corrected for its size, and set against HSE06's band edges", "program": "VASP 6.6.1, with our DFT code for the band edges and the permittivity, and pydefect 0.10.1 for the correction", "known_error": "Seven anion vacancies' levels were 0.6 eV from measured ones on average; formation energies were 0.5 eV off for Schottky and Frenkel pairs, nearly all in halides, and a like calculation of neutral oxygen vacancies was 0.8 eV off; those tests had no host whose gap r²SCAN closes."}, "notes": ["The remaining notes are on the crystal's structure and ground state.", "Without spin–orbit coupling, the gap in r²SCAN+rVV10 of a compound of Pb, Bi or Po can be far wider than the real one, as it is in PbTe and Bi₂Te₃."], "caution": "Some of these results are doubtful; see the notes after them.", "values": {"host_band_gap_eV": 0.24, "stable_charges": [0], "further_charges_may_be_stable": true, "transition_levels": [], "formation_energy_with_fermi_level_at_valence_band_top_eV": {"0": 0.96}, "formation_energy_with_fermi_level_in_mid_gap_eV": 0.96, "growth_for_these_energies": {"favours_the_defect": "most", "chemical_potentials_from_elements_at_0_K_eV": {"Te": -0.28}, "in_equilibrium_with": ["the phases into which the crystal would decompose, in its place", "solid In₂Te₃ from our own calculations", "solid In₇Te₁₀ from the Materials Project"]}, "opposite_growth": {"chemical_potentials_from_elements_at_0_K_eV": {"Te": -0.01}, "in_equilibrium_with": ["the phases into which the crystal would decompose, in its place", "solid In₂Te₃ from our own calculations", "solid In₂Te₅ from the Materials Project"], "adds_to_formation_energy_eV": 0.26}}, "structure": {"cell": {"a": 12.458, "b": 4.265, "c": 13.889, "beta": 116.92}, "sites": [["Bi", "2e", 0.2268, 0.25, 0.2398], ["In", "2e", 0.2086, 0.25, 0.9373], ["In", "2e", 0.4576, 0.25, 0.6641], ["In", "2e", 0.8454, 0.25, 0.3108], ["Te", "2e", 0.0066, 0.25, 0.7225], ["Te", "2e", 0.2067, 0.25, 0.5665], ["Te", "2e", 0.4352, 0.25, 0.1875], ["Te", "2e", 0.6366, 0.25, 0.5903], ["Te", "2e", 0.6503, 0.25, 0.1016], ["Te", "2e", 0.8723, 0.25, 0.961]], "relaxed_in": "r²SCAN+rVV10", "starting_structure": "a calculated one from the Alexandria database"}, "ground_state": {"method": "r²SCAN+rVV10", "program": "our DFT code", "energy_above_hull_meV_per_atom": 69, "magnetic_order": "none"}, "notes_on_the_results": {"notes": ["Charges from +2 to 0 were calculated, in a supercell of 60 atoms whose images lie 12.5 Å apart. There, at one mean-value k-point, away from Γ, VASP relaxed nine defect structures with PBEsol, and then, with r²SCAN+rVV10, the best at each charge that the defect held. A relaxation stops, often at its first step in the second functional, once it is predicted to gain under 4 meV more in the first or 8 meV in the second, and that gain is counted. One that runs out of steps may have up to 50 meV left. The size correction (after Kumagai and Oba) uses a static permittivity of 19 to 107 by axis, from our DFT code's perturbation theory with r²SCAN. That functional gives this crystal a direct gap of only 0.51 eV, so the permittivity is a rough one, from a coarse k-mesh that avoids the points of high symmetry. Of three sites it is on the one that is lowest at a charge of +2, by 0.19 and 0.25 eV in PBEsol. Its other charges were started only there, and on another site its levels may differ. Of the six sites that Te has, only three were calculated.", "Aligned by the mean electrostatic potential, HSE06's valence-band top lies 0.12 eV below r²SCAN+rVV10's, and its conduction-band bottom 0.07 eV above r²SCAN+rVV10's, whose gap is 0.05 eV with the supercell's settings. Spin–orbit coupling is left out, and may narrow that gap by up to about 1 eV. Unless it is said below, a deep level stays put while those edges move, so its depth changes by that edge's shift.", "The defect is neutral at every Fermi level, with no level in the gap.", "At a charge of 0, its 3 nearest In (at first 2.79 to 2.98 Å away) move by up to 0.3 Å outwards and 0.6 Å inwards.", "These energies put the crystal 69 meV per atom above its competing phases of other formulas, so it is taken as level with them, which narrows the chemical potentials' range or fixes them.", "No run was made at a negative charge, since the search stops where PBEsol shows no level of the defect's own for more electrons, so such a state isn't ruled out.", "No growth is in equilibrium with so unstable a crystal. Its own atoms' chemical potentials are on average 0.07 eV higher than those that are used, and one element's may be many times that, which would shift the formation energies, but not the levels.", "The remaining notes are on the crystal's structure and ground state.", "Spin–orbit coupling takes the ground state's density of states at the Fermi level from 0.00 to 0.02 per eV per atom."]}, "run_times": {"this_property": ["Our DFT code, r²SCAN single point (20 atoms, 18 k-points): 22 s on 4 vCPUs (AMD EPYC).", "Our DFT code, r²SCAN single point (20 atoms, 70 k-points): 16 s on 16 vCPUs (AMD EPYC).", "Our DFT code, r²SCAN single point with band energies, 4 runs (20 atoms, 40 k-points): from 16 s (bands at 15 k-points) to 37 s (bands at 83 k-points) on 16 vCPUs (AMD EPYC), summing to 91 s.", "Our DFT code, HSE06 single point with band energies, 5 runs (20 atoms, 18 k-points): from 5.8 min (bands at 10 k-points) to 11 min (bands at 6 k-points) on 32 vCPUs, summing to 41 min.", "Our DFT code, r²SCAN single point with band energies (20 atoms, 48 k-points, bands at 4 k-points): 16 s on 16 vCPUs (AMD EPYC).", "Our DFT code, r²SCAN DFPT permittivity and Born charges with their ground state (20 atoms, 15 k-points): 6.9 min on 16 vCPUs (AMD EPYC).", "Our DFT code, r²SCAN DFPT Γ-point phonons with their ground state (20 atoms, 15 k-points): 40 min on 16 vCPUs (AMD EPYC).", "pydefect, finite-size charge corrections, 7 runs: 2 to 3 s each on 4 vCPUs, summing to 17 s.", "Its runs, timed or not, include those on the perfect crystal, and any on an element, but not those behind its hull of competing phases."]}}